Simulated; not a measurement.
{"material": "amorphous Sb₂₄Ge₁₄Te₆₂", "family": "selector and phase-change alloys", "design": {"base": "Te", "second": "Sb", "second_percent": 24, "third": "Ge", "third_percent": 14, "fourth": null, "fourth_percent": 0}, "nominal_atomic_percent": {"Ge": 14.0, "Sb": 24.0, "Te": 62.0}, "method": "One cell of this glass, which learned potentials quenched from the melt and DFT then relaxed. One cell's values scatter about the glass's. The melts were cooled under a load, which was chosen to bring six trial glasses near their measured densities. So fast a quench leaves more disorder than a real glass has, and the composition may really crystallise or unmix. VASP then calculated the cells in r²SCAN+rVV10 at one k-point, without spin. A cell counts as relaxed if no force is over 0.15 eV/Å. A learned potential proposes how the ions follow a strain or a field, and directions in which it slides are pinned. That can leave one cell's modulus a fifth too high. The moduli are Voigt's averages, an upper bound. Neighbours are counted within 0.4 Å of the sum of their covalent radii but not across four-membered rings, and their means are over the atoms. The mean bond length averages each kind of bond's median. The formation energy is from the elements' crystals and molecules, whose runs had their own cutoff and k-meshes, with no correction. The electrons' responses are plain r²SCAN's. The spectrum is of independent electrons on a finer mesh, with the empty bands raised by HSE06's shift. Tauc's line is fitted where α is 100,000 to 400,000 per cm. The index is at 1550 nm, from that spectrum alone. The index leaves out the defects' absorption, below the Tauc gap or under 0.25 eV in r²SCAN. A nearly gapless cell's index can be a fifth from the others'.", "check_against_measurements": {"summary": "Against measurements on chalcogenide films and glasses, this method's mean error, and its root-mean-square error in a change, were: density 3% low and 4% (32 cases, and 1 with no value); Young's modulus 14% low and 20% (32 cases); index 7% high and 11% (18 cases); dielectric constant κ 4% high and 24% (8 cases, and 2 with no value); Tauc gap 22% low and 29% (27 cases). Over amorphous materials of all sorts, they were 1% high and 2% for 50 bond lengths, and 1% high and 13% for 53 coordination numbers. Between like materials the Tauc gap did no better than predicting no change. There were too few cases to judge dielectric constant κ. No formation energy or thermal conductivity was compared.", "properties": {"density": {"bar": "met", "least_change_taken_as_resolved": "10%"}, "Young's modulus": {"bar": "missed, with an error in a change of 20%, against a bar of 13% and 44% for predicting no change", "least_change_taken_as_resolved": "22%"}, "refractive index": {"bar": "missed, with an error in a change of 11%, against a bar of 3.5% and 22% for predicting no change", "least_change_taken_as_resolved": "13%"}, "mean bond length": {"bar": "missed, with an error in a change of 2.7% among films, against a bar of 2% and 22% for predicting no change", "least_change_taken_as_resolved": "4%"}, "mean coordination number": {"bar": "missed, with an error in a change of 13% (15% among films), against a bar of 10% and 69% for predicting no change", "least_change_taken_as_resolved": "17%"}}, "failed": {"Tauc gap, between like materials": "an error in a change of 29%, against a bar of 9% and 24% for predicting no change"}}, "atoms_in_the_cell": {"Ge": 14, "Sb": 24, "Te": 62}, "density_g_per_cm3": 5.755, "youngs_modulus_gpa": 25.067, "mean_coordination": 2.72, "mean_bond_length_angstrom": 2.837, "formation_energy_ev_per_atom": 0.014, "bulk_modulus_gpa": 20.102, "shear_modulus_gpa": 9.699, "failures": [], "structure_from_the_learned_potential": {"cubic_cell_side_angstrom": 14.91, "positions_angstrom": {"Ge": [[4.123, 0.894, 9.429], [8.686, 10.224, 6.371], [0.626, 10.17, 7.37], [12.013, 1.127, 3.91], [6.896, 4.522, 10.791], [4.659, 14.326, 6.208], [11.568, 14.674, 14.751], [0.447, 12.578, 14.812], [0.696, 6.392, 5.396], [11.824, 7.474, 5.945], [7.917, 13.003, 3.671], [13.615, 12.721, 8.796], [10.873, 3.98, 12.972], [1.705, 0.021, 8.577]], "Sb": [[1.574, 13.032, 4.641], [4.983, 10.75, 0.551], [8.873, 14.315, 14.432], [10.521, 5.281, 9.075], [12.797, 1.678, 8.281], [14.202, 0.183, 11.94], [5.051, 9.692, 7.956], [4.318, 8.71, 12.005], [9.649, 3.69, 5.071], [11.751, 10.754, 8.385], [2.821, 6.039, 8.381], [7.038, 7.197, 2.401], [1.898, 8.841, 2.698], [1.056, 8.494, 13.877], [7.702, 1.713, 11.211], [3.027, 4.125, 11.919], [7.314, 6.766, 6.644], [5.152, 4.97, 2.635], [12.136, 7.783, 11.507], [5.909, 12.748, 12.192], [8.28, 8.954, 10.432], [0.791, 1.783, 0.745], [11.763, 13.832, 2.371], [5.535, 3.029, 6.237]], "Te": [[9.096, 6.006, 11.633], [9.089, 12.893, 6.004], [4.652, 3.053, 0.254], [14.322, 3.94, 2.855], [8.09, 5.606, 0.324], [6.324, 0.079, 8.08], [11.008, 3.125, 2.524], [13.402, 5.089, 12.154], [14.297, 14.214, 6.677], [4.376, 3.564, 9.18], [10.852, 6.007, 0.504], [11.109, 8.401, 14.073], [9.155, 6.58, 4.242], [10.737, 10.486, 11.164], [4.624, 5.661, 5.602], [5.595, 13.555, 14.902], [9.014, 0.121, 2.499], [5.479, 13.939, 3.766], [7.236, 11.214, 8.916], [3.836, 7.742, 0.954], [13.678, 7.409, 4.007], [1.956, 4.787, 3.74], [8.366, 2.357, 13.816], [0.387, 2.147, 9.917], [14.808, 13.981, 2.152], [8.57, 13.548, 11.576], [0.273, 5.008, 7.556], [6.766, 2.845, 3.609], [14.746, 10.726, 4.786], [3.162, 12.402, 7.123], [3.056, 1.465, 5.922], [5.387, 5.328, 12.941], [10.716, 9.632, 4.384], [14.253, 5.944, 14.639], [12.092, 11.903, 5.333], [6.774, 9.937, 13.041], [1.792, 6.498, 11.044], [3.311, 10.431, 10.051], [2.307, 8.352, 6.299], [1.727, 0.096, 13.474], [13.44, 8.496, 8.029], [2.026, 4.421, 14.774], [10.504, 1.004, 6.065], [14.376, 1.884, 4.766], [11.767, 14.321, 9.733], [2.843, 10.884, 13.483], [0.746, 12.974, 10.444], [5.044, 0.907, 11.921], [3.41, 11.187, 3.134], [12.024, 4.591, 6.48], [8.159, 4.149, 7.874], [7.912, 10.764, 2.231], [5.803, 7.248, 9.407], [9.66, 8.079, 7.994], [14.634, 9.822, 1.057], [3.231, 1.537, 2.199], [12.887, 12.739, 13.548], [6.511, 9.449, 5.098], [10.947, 2.722, 10.351], [12.726, 2.004, 14.11], [9.705, 11.569, 0.266], [14.415, 9.487, 11.705]]}}, "structure_relaxed_by_dft": {"cubic_cell_side_angstrom": 15.065, "positions_angstrom": {"Ge": [[4.0, 0.985, 9.553], [8.925, 10.188, 5.837], [0.557, 10.244, 7.413], [12.206, 1.09, 3.987], [7.325, 4.199, 11.584], [4.618, 14.443, 6.31], [11.716, 14.808, 14.94], [0.492, 12.612, 15.03], [0.68, 6.468, 5.527], [11.855, 7.576, 5.85], [8.068, 13.093, 3.836], [13.746, 12.901, 9.011], [11.005, 4.119, 13.045], [1.607, 0.118, 8.673]], "Sb": [[1.494, 13.157, 4.697], [4.94, 10.776, 0.558], [8.944, 14.391, 14.78], [10.591, 5.461, 9.029], [12.871, 1.784, 8.33], [14.369, 0.233, 12.12], [5.072, 9.81, 8.126], [4.326, 8.647, 12.032], [9.797, 3.608, 5.189], [11.837, 10.917, 8.512], [2.876, 5.998, 8.471], [7.131, 7.171, 2.268], [1.911, 9.001, 2.769], [1.134, 8.579, 14.006], [7.748, 1.197, 11.228], [3.116, 4.136, 11.977], [7.33, 6.861, 6.563], [5.183, 4.961, 2.601], [12.293, 7.924, 11.637], [5.903, 12.677, 12.343], [8.295, 9.291, 10.49], [0.865, 1.872, 0.736], [12.029, 13.937, 2.432], [5.583, 2.998, 6.206]], "Te": [[9.204, 6.139, 11.721], [9.192, 12.784, 6.242], [4.761, 3.076, 0.266], [14.48, 3.999, 2.982], [8.335, 5.468, 0.404], [6.198, 0.121, 8.236], [11.218, 3.132, 2.651], [13.527, 5.222, 12.291], [14.328, 14.241, 6.753], [4.496, 3.643, 9.31], [11.08, 6.077, 0.474], [11.284, 8.494, 14.221], [9.114, 6.534, 4.269], [10.917, 10.679, 11.275], [4.726, 5.678, 5.67], [5.644, 13.578, 15.033], [9.164, 0.063, 2.648], [5.656, 14.141, 3.938], [7.126, 11.527, 9.155], [3.782, 7.803, 1.001], [13.869, 7.501, 4.042], [1.942, 4.894, 3.838], [8.347, 2.502, 13.638], [0.307, 2.214, 9.981], [15.001, 14.13, 2.17], [8.62, 13.566, 11.853], [0.263, 5.073, 7.71], [6.818, 2.867, 3.607], [14.868, 10.82, 4.79], [3.103, 12.512, 7.167], [3.107, 1.491, 5.876], [5.428, 5.412, 13.091], [11.005, 9.807, 4.178], [14.527, 5.959, 14.748], [12.339, 12.086, 5.485], [6.817, 9.986, 13.164], [1.903, 6.563, 11.138], [3.315, 10.535, 10.209], [2.294, 8.438, 6.361], [1.745, 0.136, 13.633], [13.48, 8.622, 8.069], [2.13, 4.435, 14.897], [10.651, 0.908, 6.135], [14.544, 1.913, 4.869], [11.919, 14.572, 9.91], [2.868, 11.039, 13.622], [0.819, 13.24, 10.569], [5.01, 0.847, 12.02], [3.421, 11.395, 3.102], [12.132, 4.617, 6.574], [8.186, 4.39, 7.9], [7.933, 10.898, 2.317], [5.882, 7.462, 9.64], [9.634, 8.596, 7.854], [14.784, 9.913, 1.047], [3.312, 1.546, 2.177], [13.124, 12.909, 13.703], [6.544, 9.718, 5.0], [11.064, 2.969, 10.332], [12.804, 2.032, 14.244], [9.753, 11.743, 0.318], [14.628, 9.541, 11.814]]}}, "run_times": ["melt and quench on a learned NEP in LAMMPS, and an anneal on PET-MAD-S 1.6, 6 runs (100 atoms): 1,025 to 1,395 s each on 4 vCPUs (AMD EPYC).", "r²SCAN+rVV10 relaxation in VASP, 6 runs (100 atoms): 603 to 2,245 s each on 16 vCPUs (AMD EPYC, Intel Xeon).", "r²SCAN response to a field in VASP, with no result, 3 runs: 82 to 120 s each on 16 vCPUs (AMD EPYC).", "r²SCAN+rVV10 elastic constants in VASP, 6 runs (100 atoms): 770 to 1,398 s each on 16 vCPUs (AMD EPYC).", "HSE06 levels in VASP, 4 runs (100 atoms): 154 to 294 s each on 16 vCPUs (AMD EPYC, Intel Xeon).", "r²SCAN optical spectrum in VASP, 4 runs (100 atoms): 485 to 834 s each on 16 vCPUs (AMD EPYC, Intel Xeon).", "r²SCAN response to a field in VASP (100 atoms): 6,684 s on 16 vCPUs (AMD EPYC)."]}